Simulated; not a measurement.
{"step": "MoI4* → MoI3* + I*", "covered_by": "H*, 12 in the cell, or 10.7 a nm²", "face": "Mo(110)", "about": "Part of a network of reactions for the thermal atomic layer deposition of Mo on itself. The slab was cut from the crystal at rev-vdW-DF2's lattice (a = 3.149 Å), and is 6.7 Å thick, with its lowest 50% of atoms held. In rev-vdW-DF2's tests of this slab with Cl, CO and an adatom, a finer k-mesh than the energies' moved an energy of adsorption by up to 0.03 eV (1.5%), a wider cell (where the site was the same) by 0.02 eV (0.8%), and more held layers by 0.02 eV (0.9%), where the percentages are of those energies' mean size. ", "method": "Plane-wave PAW DFT in our DFT code. rev-vdW-DF2 made the structures and vibrations, from starts that learned potentials proposed, and r²SCAN+rVV10, optB88-vdW and RPBE are single points on those structures. optB88-vdW is close kin to rev-vdW-DF2, so their agreement shows little. RPBE has no dispersion, so it binds large fragments too weakly, to the slab and to each other. A star marks what is adsorbed. Energies are electronic, with no zero-point energy unless they say so. PET-MAD ran with D3 dispersion. The slab is Mo64, with its lowest 32 atoms held, in a cell of 1.12 nm² by 25 Å, with a dipole correction. Its k-mesh is 2×2 shifted for structures and 3×3 for energies, which are extrapolated from a Gaussian smearing of 0.2 eV. Each energy had a search for lower electronic states. rev-vdW-DF2's also tested for a magnet, and the other methods have spin only where it found one. In a bond or a structure the slab's atoms are marked (s) and the layer's (l), and z is from the slab's highest atom under the layer alone. Atoms count as bonded within 1.22 times the sum of their covalent radii plus 0.1 Å, and hollows of different stacking aren't told apart. Wavenumbers are with the slab held still, so by the reduced mass the stretch of a bond to one of its atoms is too low, by up to about half where that atom is much the lighter. The layer is held still too, so the stretch of a heavy atom's bond to one of its light atoms can be several times too low. The layer's copies are spectators, and whatever the equation names is added to them. Every structure has that same count, which stay whole on the slab but are arranged anew, and its energy is taken against the layer alone, as its own search arranged it, which needn't be the lowest way. What is added can squeeze the spectators into the rest of a small cell, which can cost more than on a wide face at this coverage. Only a metal atom that is added, bare or in a complex, may bond to spectators, and not if one of its ligands is their like. Any other bond to one counts as another species, and so as another step. Whether such a layer would form, or last at a process's temperature, isn't tested here. Each reactant and product is at its lowest found, in a cell of its own with the whole layer. But MoI4* was sought by landing the free molecule, so a lower form may lie behind a barrier. A path may pass through such a form, and the values still count from the given one.", "the_layer_alone_in_rev-vdW-DF2": {"copies_by_their_bonds": {"H to 3 Mo": 12}}, "search": "The learned potential PET-MAD began 18 scans and 40 guesses with the bonds half made, tried tops in 32 further arrangements of the spectators, and refined the lowest. DFT tried 3 of its lowest paths, and a lower one may exist. Moves between sites, of the spectators too, are taken to be faster than the step.", "known_errors": ["Against 15 barriers of small molecules on Ru, Rh, Ir and NiAl, derived from measurements (three are those of functionals that match molecular beams, one of them RPBE), the mean absolute error was 0.41 eV (46% of the mean size) in rev-vdW-DF2, 0.50 (55%) in r²SCAN+rVV10, 0.35 (39%) in optB88-vdW and 0.16 (18%) in RPBE. On average rev-vdW-DF2 put the 7 from the gas 0.56 eV (77%) too low, the 5 splittings on the surface 0.29 eV (31%) too low and the 3 recombinations 0.28 eV (22%) too high. In rev-vdW-DF2, 29 differences between them of over 0.2 eV (0.87 on average) were 58% off, and 86% had the right sign. So rev-vdW-DF2 missed our pass mark (0.2 eV and 25%, with differences under 50% off and 85% right in sign). RPBE met it. Trends between faces are barely tested. No measured case had a halogen, a precursor or a large ligand, or was on Mo or a silicide.", "In all 26 whole reactions that were checked against tabulated enthalpies (of metal halides, carbonyls and RuO₄), all four methods put the way from the gaseous precursor to the film too far uphill, by a mean 1.6 to 1.9 eV a molecule (47% to 57% of the mean size). Their spread doesn't show this error, and how it's shared among the steps is unknown.", "That check is of clean faces. Among spectators only two values were checked, water's binding among O on Ru and CO's barrier to burning among O on Rh (with 0.44 of a layer, against the measured 0.5), and the mean absolute error was 0.18 eV (20% of the mean size) in rev-vdW-DF2, 0.33 (37%) in r²SCAN+rVV10, 0.18 (21%) in optB88-vdW and 0.27 (30%) in RPBE. These are too few for a pass.", "A lower arrangement may exist. A fragment that is no step's reactant has seldom had such a start.", "Of 161 random states and tops on covered faces, a search twice as long from another seed found one lower by over 0.1 eV for 29 (18%), by 1.12 eV at most, and only a higher one for 25. It found one for 1 of the 2 that had none.", "In 14 random cases with no spin in the narrower cells, VASP's r²SCAN+rVV10 gave the saddles' heights over their two ends within 0.008 eV of this program's on average (1.0% of their mean size), and 0.04 eV at worst."], "outcome": "The top is a saddle that was converged on DFT's forces, with a negative curvature along its mode. DFT relaxations from its two sides gave the structures before and after it. Those could stop at 0.05 eV/Å, so either may be a shelf and no true minimum.", "top_above_the_reactants_eV": {"covered": {"rev-vdW-DF2": 0.8, "r²SCAN+rVV10": 0.85, "optB88-vdW": 0.8, "RPBE": 0.67, "range": "0.18 eV, 23% of their mean size (0.05 eV without RPBE)"}}, "top_above_the_free_molecule_eV": {"covered": {"rev-vdW-DF2": -4.91, "r²SCAN+rVV10": -5.01, "optB88-vdW": -4.65, "RPBE": -2.54, "range": "2.47 eV, 58% of their mean size (0.36 eV without RPBE)", "signs": "agree"}}, "rates": {"about": "By transition-state theory, at kT/h over the highest in free energy of the top and the two sides, with no tunnelling, diffusion or count of equivalent paths. Where two fragments meet, a constant is per site, and is to be multiplied by both coverages. The adsorbate's atoms vibrate harmonically on a rigid slab, with imaginary modes and those under 50 cm⁻¹ raised to that, which understates the entropy of what is loosely bound. They leave out the layer's own vibrations and the entropy of its arrangements. The products apart have no energy here, so no rise to them is counted.", "°C": [200, 300, 400], "forward": {"rev-vdW-DF2_zero_point_change_to_the_top_eV": 0.0, "rev-vdW-DF2_prefactor_over_the_top_at_300_°C_per_s": "1.8e+12", "log10_rate_constant_per_s": {"rev-vdW-DF2": [3.8, 5.3, 6.3], "r²SCAN+rVV10": [3.2, 4.8, 5.9], "optB88-vdW": [3.8, 5.3, 6.3], "RPBE": [5.2, 6.4, 7.3], "range": [2.0, 1.6, 1.4], "range_without_RPBE": [0.6, 0.5, 0.4]}}, "from_the_gas": {"about": "Of an ideal gas that is trapped at every collision, and then either leaves or takes this step, on 15 sites a nm². It assumes a free way to where the path begins, which may be a ready hole in the layer, so the real chance may be orders of magnitude lower.", "collisions_per_site_and_s_at_10_Pa": [3300.0, 3000.0, 2800.0], "log10_chance_per_collision_if_the_way_in_is_free": {"rev-vdW-DF2": [0.0, 0.0, 0.0], "r²SCAN+rVV10": [0.0, 0.0, 0.0], "optB88-vdW": [0.0, 0.0, 0.0], "RPBE": [0.0, 0.0, 0.0], "range": [0.0, 0.0, 0.0], "range_without_RPBE": [0.0, 0.0, 0.0]}}}, "in_rev-vdW-DF2": {"apart": {"MoI4*": "Mo to 3 Mo; I to 3 Mo (×3)"}, "along_the_path": {"before": {"eV_against_the_top_on_the_structures_mesh": -0.22, "parting_Mo1–I2_Å": 2.85, "bonded": "Mo to 4 Mo; I to 2 Mo; I to 3 Mo (×2)"}, "top": {"eV_against_the_top_on_the_structures_mesh": 0.0, "parting_Mo1–I2_Å": 3.44, "bonded": "Mo to 4 Mo; I to 3 Mo (×3)"}, "after": {"eV_against_the_top_on_the_structures_mesh": -0.76, "parting_Mo1–I2_Å": 4.91, "bonded": "Mo to 4 Mo; I to 3 Mo (×3)"}}, "at_the_top": {"bonds_to_the_slab_Å": {"Mo1–Mo(s)": [2.56, 2.59, 2.66, 3.27], "I2–Mo(s)": [2.85, 3.28, 3.31], "I3–Mo(s)": [2.85, 2.88, 2.95], "I5–Mo(s)": [2.92, 2.94, 2.95]}, "own_bonds_Å": {"Mo1–I3": 2.89, "Mo1–I4": 2.77, "Mo1–I5": 2.77}, "bader_charge_e": -0.85, "bader_charges_e": {"Mo1": 0.46, "I2": -0.33, "I3": -0.27, "I4": -0.44, "I5": -0.28}, "work_function_eV": {"the_layer_alone": 4.84, "with_it": 5.0}, "wavenumbers_cm-1": "45i 6 44 60 70 77 80 91 102 107 111 123 135 189 216", "to_the_nearest_spectators_Å": ["I2–H(l) 2.54", "I2–H(l) 2.85", "I3–H(l) 3.01"], "structure_Å": "Mo1 0.00 0.00 2.02; I2 2.99 1.58 2.66; I3 -1.03 2.68 2.36; I4 -1.17 -0.17 4.52; I5 0.69 -2.64 2.47; Mo(s) -0.68 -1.59 0.09; Mo(s) -1.54 0.91 0.05; Mo(s) 2.02 -1.64 0.03; Mo(s) 1.21 0.97 -0.02; Mo(s) 3.95 0.96 0.05; Mo(s) 3.05 3.52 -0.02; Mo(s) -2.47 3.50 0.00; Mo(s) 0.24 3.51 -0.06; Mo(s) 0.30 -4.17 0.02; H(l) 1.56 2.74 0.91; H(l) 3.37 -0.64 0.92; H(l) -2.08 5.15 1.01"}}, "doubts": ["The barrier to getting through the layer from the gas has no estimate here, and may be what limits this step.", "Some of these results are doubtful; see the notes after them."], "notes_on_the_results": {"doubts": ["On PET-MAD 31 of 56 starts of MoI4* broke up, so it may split where it reaches the slab, as most of those starts put it in a ready hole in the layer. Its state is only the lowest that stayed whole."]}, "run_times": ["a search for a fragment's layers with the learned potential PET-MAD (90 atoms): 822 s on 16 vCPUs (AMD EPYC).", "anneals by molecular dynamics, and relaxations with a learned potential, and not DFT (76 atoms): 95 s on one shared H100.", "relaxations with a learned potential, and not DFT (76 atoms): 1 s on one shared H100.", "rev-vdW-DF2 relaxation of a slab in our DFT code, 4 runs (76 atoms): 32 to 35 s each on 16 vCPUs (AMD EPYC).", "rev-vdW-DF2 single point on a slab in our DFT code, with a search for lower electronic states, 4 runs (76 to 81 atoms): 19 to 805 s each on 16 vCPUs (AMD EPYC, Intel Xeon).", "a search for a fragment's poses with the learned potential PET-MAD (69 atoms): 410 s on 16 vCPUs (AMD EPYC).", "a search for a fragment's poses among spectators with the learned potential PET-MAD (81 atoms): 705 s on 16 vCPUs (Intel Xeon).", "a search for a step's saddles with the learned potential PET-MAD (81 atoms): 1,234 s on 16 vCPUs (AMD EPYC).", "rev-vdW-DF2 search for a saddle and its ends in our DFT code, with the learned potential PET-MAD choosing the steps (81 atoms): 1,321 s on 16 vCPUs (AMD EPYC).", "r²SCAN+rVV10 single point on a slab in our DFT code, with a search for lower electronic states, 2 runs (76 to 81 atoms): 164 to 300 s each on 16 vCPUs (AMD EPYC).", "optB88-vdW single point on a slab in our DFT code, with a search for lower electronic states, 2 runs (76 to 81 atoms): 36 to 120 s each on 16 vCPUs (AMD EPYC, Intel Xeon).", "RPBE single point on a slab in our DFT code, with a search for lower electronic states, 2 runs (76 to 81 atoms): 33 to 89 s each on 16 vCPUs (AMD EPYC, Intel Xeon).", "rev-vdW-DF2 force constants of an adsorbate by finite differences in our DFT code (81 atoms): 1,248 s on 16 vCPUs (Intel Xeon)."]}